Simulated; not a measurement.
{"formula": "InGaP2", "space_group": "P-4m2", "property": "band gap under pressure", "method": {"name": "r²SCAN, from cells of slightly less and more volume with the shape and atoms relaxed, at 0 K", "program": "dft", "known_error": "In our tests of r²SCAN on nine mostly stiff crystals without moments, the gap's dE/d ln V was on average 1.0 eV from the measured one and its dE/dP 7 meV per GPa, though a soft crystal's error per GPa can be many times that."}, "notes": ["The remaining notes are on the crystal's structure and ground state.", "The gap in r²SCAN is typically 20 to 30% too narrow, by our tests."], "caution": "The crystal's structure or ground state is in some doubt; see the notes after the results.", "structure": {"cell": {"a": 4.002, "c": 5.718}, "sites": [["In", "1a", 0, 0, 0], ["Ga", "1c", 0.5, 0.5, 0.5], ["P", "2g", 0, 0.5, 0.2714]], "relaxed_in": "r²SCAN", "starting_structure": "an ordered model of a disordered alloy, made by putting other elements into a structure from the Materials Project or the Crystallography Open Database and relaxing it with the learned potential PET-OMat"}, "values": {"gap_slope_with_pressure_meV_per_GPa": 76.8, "gap_slope_with_log_volume_eV": -5.9, "least_direct_gap_slope_with_log_volume_eV": -5.9, "hydrostatic_bulk_modulus_GPa": 76.8}, "measured": ["Measured on Ga0.5In0.5P (alloy, F-43m): pressure slope of the gap 84 meV/GPa.", "Measured on Ga0.5In0.5P (alloy, F-43m): pressure slope of the gap 88 meV/GPa."], "ground_state": {"method": "r²SCAN", "program": "dft", "energy_above_hull_meV_per_atom": 29, "band_gap_eV": 1.36, "magnetic_order": "none"}, "notes_on_the_results": {"notes": ["With 2% less and more volume (steps of 0.02 in ln V), and the shape and atoms relaxed, the pressure changes by +1.60 and −1.47 GPa, which is a bulk modulus of 76.8 GPa. Each 1% of volume changes a by 0.35% and c by 0.31%.", "The r²SCAN gap changes by +115 meV when squeezed and by −120 meV when stretched, so dE/d ln V is −5.90 eV and dE/dP is 76.8 meV per GPa.", "The gap stays direct, so the least direct gap has nearly the same slope.", "The remaining notes are on the crystal's structure and ground state.", "Another structure of this formula, one from Alexandria in space group I-42d, lies 17 meV per atom below the crystal."]}, "run_times": {"this_property": ["r²SCAN relaxation in a fixed cell, 5 runs (4 atoms, 392 k-points): from 7 s (1 step) to 13 s (3 steps) on 4 vCPUs (AMD EPYC), summing to 50 s.", "r²SCAN single point with band energies, 3 runs (4 atoms, 96 k-points): from 5 s (bands at 43 k-points) to 7 s (bands at 64 k-points) on 4 vCPUs (AMD EPYC), summing to 18 s.", "Together these used 4.5 vCPU-minutes."]}}